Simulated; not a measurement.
{"formula": "Sc6SnP2S3", "space_group": "C2/m", "property": "plasma frequency and Fermi velocity", "method": {"name": "r²SCAN", "program": "The DFT code and BoltzTraP2 26.3.1", "known_error": "In our tests on 28 metals, its plasma frequencies missed the measured ones by 13% in the median and were mostly too high, most of all in the magnets Fe and FeSn, at 1.7 and 2.6 times the measured."}, "notes": ["BoltzTraP2 interpolated the bands from 614 irreducible k-points. The sums over the Fermi surface are at 300 K, without spin–orbit coupling. The plasma frequency is Drude's, unscreened. All electrons are taken to have one mean free path λ, which isn't calculated. Correlations that make electrons heavier are left out."], "structure": {"cell": {"a": 16.593, "b": 3.753, "c": 7.676, "beta": 103.38}, "sites": [["Sc", "4i", 0.1716, 0, 0.5777], ["Sc", "4i", 0.1738, 0, 0.0974], ["Sc", "4i", 0.4976, 0, 0.729], ["Sn", "2a", 0, 0, 0], ["P", "4i", 0.3327, 0, 0.6646], ["S", "2c", 0, 0, 0.5], ["S", "4i", 0.3338, 0, 0.1688]], "relaxed_in": "r²SCAN", "starting_structure": "a calculated one from the Alexandria database"}, "values": {"plasma_frequency_eV": 3.49, "rms_fermi_velocity_1e5_m_per_s": 5.19, "resistivity_times_mean_free_path_1e-16_ohm_m2": 22.6, "lowest_plasma_frequency_eV": 3.0, "highest_plasma_frequency_eV": 3.87, "resistivity_times_mean_free_path_along_best_axis_1e-16_ohm_m2": 20.5, "resistivity_times_mean_free_path_along_worst_axis_1e-16_ohm_m2": 28.2}, "ground_state": {"method": "r²SCAN", "program": "dft", "energy_above_hull_meV_per_atom": 69, "magnetic_order": "none"}, "notes_on_the_results": {"notes": ["The plasma frequency is 3.87 eV normal to the bc plane, 3.55 along b and 3.00 along c, with a root mean square of 3.49. On their own k-mesh, these sums have 0.34 states per eV and atom at the Fermi level.", "The resistivity times λ is 20.5 × 10⁻¹⁶ Ω m² at 5° from the normal to the bc plane, 20.6 along b and 28.2 at 5° from c, with a harmonic mean of 22.6."]}, "run_times": {"this_property": ["r²SCAN single point with band energies, 5 runs (12 atoms, 192 k-points): from 12 s (bands at 86 k-points) to 24 s (bands at 614 k-points) on 16 vCPUs, summing to 85 s.", "BoltzTraP2, band interpolation and Boltzmann transport, 3 runs (12 atoms): from 4 s (5 bands, 86 irreducible k-points) to 6 s (6 bands, 614 irreducible k-points) on 4 vCPUs (Intel Xeon), summing to 15 s.", "Together these used 24 vCPU-minutes."]}}